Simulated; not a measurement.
{"step": "CH3CH2I* → CH3CHI* + H*", "covered_by": "F*, 12 in the cell, or 11.6 a nm²", "face": "Ir(111)", "about": "Part of a network of reactions for the thermal atomic layer deposition of Ir on itself. The slab was cut from the crystal at rev-vdW-DF2's lattice (a = 3.859 Å), and is 11.1 Å thick, with its lowest 67% of atoms held. In rev-vdW-DF2's tests of this slab with Cl, CO and an adatom, a finer k-mesh than the energies' moved an energy of adsorption by up to 0.02 eV (1.0%), a wider cell (where the site was the same) by 0.05 eV (2.3%), and more held layers by 0.06 eV (2.9%), where the percentages are of those energies' mean size.", "method": "Plane-wave PAW DFT in our DFT code. rev-vdW-DF2 made the structures and vibrations, from starts that learned potentials proposed, and r²SCAN+rVV10, optB88-vdW and RPBE are single points on those structures. optB88-vdW is close kin to rev-vdW-DF2, so their agreement shows little. RPBE has no dispersion, so it binds large fragments too weakly, to the slab and to each other. A star marks what is adsorbed. Energies are electronic, with no zero-point energy unless they say so. PET-MAD ran with D3 dispersion. The slab is Ir96, with its lowest 64 atoms held, in a cell of 1.03 nm² by 30 Å, with a dipole correction. Its k-mesh is 2×2 shifted for structures and 3×3 shifted for energies, which are extrapolated from a Gaussian smearing of 0.2 eV. Each energy had a search for lower electronic states. rev-vdW-DF2's also tested for a magnet, and the other methods have spin only where it found one. In a bond or a structure the slab's atoms are marked (s) and the layer's (l), and z is from the slab's highest atom under the layer alone. Atoms count as bonded within 1.22 times the sum of their covalent radii plus 0.1 Å, and hollows of different stacking aren't told apart. Wavenumbers are with the slab held still, so by the reduced mass the stretch of a bond to one of its atoms is too low, by up to about half where that atom is much the lighter. The layer is held still too, so the stretch of a heavy atom's bond to one of its light atoms can be several times too low. The layer's copies are spectators, and whatever the equation names is added to them. Every structure has that same count, which stay whole on the slab but are arranged anew, and its energy is taken against the layer alone, as its own search arranged it, which needn't be the lowest way. What is added can squeeze the spectators into the rest of a small cell, which can cost more than on a wide face at this coverage. Only a metal atom that is added, bare or in a complex, may bond to spectators, and not if one of its ligands is their like. Any other bond to one counts as another species, and so as another step. Whether such a layer would form, or last at a process's temperature, isn't tested here. Each reactant and product is at its lowest found, in a cell of its own with the whole layer.", "the_layer_alone_in_rev-vdW-DF2": {"copies_by_their_bonds": {"F to 1 Ir": 12}}, "search": "The learned potential PET-MAD began 18 scans and 40 guesses with the bonds half made, tried tops in 112 further arrangements of the spectators, and refined the lowest. DFT tried 3 of its lowest paths, and a lower one may exist. Moves between sites, of the spectators too, are taken to be faster than the step.", "known_errors": ["Against 15 barriers of small molecules on Ru, Rh, Ir and NiAl, derived from measurements (three are those of functionals that match molecular beams, one of them RPBE), the mean absolute error was 0.41 eV (46% of the mean size) in rev-vdW-DF2, 0.50 (55%) in r²SCAN+rVV10, 0.35 (39%) in optB88-vdW and 0.16 (18%) in RPBE. On average rev-vdW-DF2 put the 7 from the gas 0.56 eV (77%) too low, the 5 splittings on the surface 0.29 eV (31%) too low and the 3 recombinations 0.28 eV (22%) too high. In rev-vdW-DF2, 29 differences between them of over 0.2 eV (0.87 on average) were 58% off, and 86% had the right sign. So rev-vdW-DF2 missed our pass mark (0.2 eV and 25%, with differences under 50% off and 85% right in sign). RPBE met it. Trends between faces are barely tested. No measured case had a halogen, a precursor or a large ligand, or was on Mo or a silicide.", "That check is of clean faces. Among spectators only two values were checked, water's binding among O on Ru and CO's barrier to burning among O on Rh (with 0.44 of a layer, against the measured 0.5), and the mean absolute error was 0.18 eV (20% of the mean size) in rev-vdW-DF2, 0.33 (37%) in r²SCAN+rVV10, 0.18 (21%) in optB88-vdW and 0.27 (30%) in RPBE. These are too few for a pass.", "A lower arrangement may exist. A fragment that is no step's reactant has seldom had such a start.", "Of 161 random states and tops on covered faces, a search twice as long from another seed found one lower by over 0.1 eV for 29 (18%), by 1.12 eV at most, and only a higher one for 25. It found one for 1 of the 2 that had none.", "In 14 random cases with no spin in the narrower cells, VASP's r²SCAN+rVV10 gave the saddles' heights over their two ends within 0.008 eV of this program's on average (1.0% of their mean size), and 0.04 eV at worst."], "outcome": "The top is a saddle that was converged on DFT's forces, with a negative curvature along its mode. DFT relaxations from its two sides gave the structures before and after it. Those could stop at 0.05 eV/Å, so either may be a shelf and no true minimum.", "top_above_the_reactants_eV": {"covered": {"rev-vdW-DF2": 0.76, "r²SCAN+rVV10": 0.72, "optB88-vdW": 0.86, "RPBE": 1.27, "range": "0.55 eV, 61% of their mean size (0.14 eV without RPBE)"}, "clean": {"rev-vdW-DF2": 0.8, "r²SCAN+rVV10": 0.77, "optB88-vdW": 0.83, "RPBE": 0.98}}, "top_above_the_free_molecule_eV": {"covered": {"rev-vdW-DF2": -1.62, "r²SCAN+rVV10": -2.01, "optB88-vdW": -1.61, "RPBE": 0.14, "range": "2.15 eV, 160% of their mean size (0.40 eV without RPBE)", "signs": "differ, but only by RPBE's"}, "clean": {"rev-vdW-DF2": -0.37, "r²SCAN+rVV10": -0.64, "optB88-vdW": -0.3, "RPBE": 0.83}}, "top_above_the_products_eV": {"covered": {"rev-vdW-DF2": 0.87, "r²SCAN+rVV10": 0.98, "optB88-vdW": 0.83, "RPBE": 0.64, "range": "0.34 eV, 41% of their mean size (0.15 eV without RPBE)"}}, "reaction_energy_eV": {"covered": {"rev-vdW-DF2": -0.11, "r²SCAN+rVV10": -0.27, "optB88-vdW": 0.02, "RPBE": 0.63, "range": "0.90 eV, 350% of their mean size (0.29 eV without RPBE)", "signs": "differ, but only by RPBE's"}}, "rise_of_the_top_from_the_clean_face_eV": {"rev-vdW-DF2": -1.25, "r²SCAN+rVV10": -1.36, "optB88-vdW": -1.3, "RPBE": -0.69, "range": "0.67 eV, 58% of their mean size (0.11 eV without RPBE)", "signs": "agree"}, "rates": {"about": "By transition-state theory, at kT/h over the highest in free energy of the top and the two sides, with no tunnelling, diffusion or count of equivalent paths. Where two fragments meet, a constant is per site, and is to be multiplied by both coverages. The adsorbate's atoms vibrate harmonically on a rigid slab, with imaginary modes and those under 50 cm⁻¹ raised to that, which understates the entropy of what is loosely bound. They leave out the layer's own vibrations and the entropy of its arrangements.", "°C": [200, 300, 400], "forward": {"rev-vdW-DF2_zero_point_change_to_the_top_eV": -0.12, "rev-vdW-DF2_prefactor_over_the_top_at_300_°C_per_s": "6.3e+11", "log10_rate_constant_per_s": {"rev-vdW-DF2": [4.9, 6.1, 7.0], "r²SCAN+rVV10": [5.4, 6.5, 7.3], "optB88-vdW": [4.0, 5.3, 6.3], "RPBE": [-0.5, 1.7, 3.2], "range": [5.9, 4.8, 4.1], "range_without_RPBE": [1.4, 1.2, 1.0]}}, "backward": {"rev-vdW-DF2_zero_point_change_to_the_top_eV": 0.01, "rev-vdW-DF2_prefactor_over_the_top_at_300_°C_per_s": "9.9e+12", "log10_rate_constant_per_s": {"rev-vdW-DF2": [3.5, 5.2, 6.4], "r²SCAN+rVV10": [2.3, 4.2, 5.6], "optB88-vdW": [4.0, 5.6, 6.7], "RPBE": [5.9, 7.2, 8.1], "range": [3.6, 3.0, 2.5], "range_without_RPBE": [1.7, 1.4, 1.1]}}, "from_the_gas": {"about": "Of an ideal gas that is trapped at every collision, and then either leaves or takes this step, on 15 sites a nm². It assumes a free way to where the path begins, which may be a ready hole in the layer, so the real chance may be orders of magnitude lower.", "collisions_per_site_and_s_at_10_Pa": [6500.0, 5900.0, 5400.0], "log10_chance_per_collision_if_the_way_in_is_free": {"rev-vdW-DF2": [0.0, 0.0, 0.0], "r²SCAN+rVV10": [0.0, 0.0, 0.0], "optB88-vdW": [0.0, 0.0, 0.0], "RPBE": [-5.5, -5.3, -5.1], "range": [5.5, 5.3, 5.1], "range_without_RPBE": [0.0, 0.0, 0.0]}}}, "in_rev-vdW-DF2": {"apart": {"CH3CH2I*": "I to 2 Ir", "CH3CHI*": "C to 1 Ir; I to 2 Ir", "H*": "H to 1 Ir"}, "along_the_path": {"before": {"eV_against_the_top_on_the_structures_mesh": -0.76, "parting_C5–H6_Å": 1.1, "bonded": "I to 2 Ir"}, "top": {"eV_against_the_top_on_the_structures_mesh": 0.0, "parting_C5–H6_Å": 1.53, "bonded": "C to 1 Ir; H to 1 Ir; I to 1 Ir"}, "after": {"eV_against_the_top_on_the_structures_mesh": -0.01, "parting_C5–H6_Å": 1.79, "bonded": "C to 1 Ir; H to 1 Ir; I to 1 Ir"}}, "at_the_top": {"bonds_to_the_slab_Å": {"C5–Ir(s)": [2.21], "H6–Ir(s)": [1.62], "I8–Ir(s)": [2.6]}, "own_bonds_Å": {"C1–H2": 1.1, "C1–H3": 1.1, "C1–H4": 1.1, "C1–C5": 1.51, "C5–H7": 1.1, "C5–I8": 2.22}, "bader_charge_e": 0.79, "bader_charges_e": {"C1": 0.01, "H2": 0.04, "H3": 0.09, "H4": 0.05, "C5": -0.26, "H6": 0.16, "H7": 0.14, "I8": 0.56}, "work_function_eV": {"the_layer_alone": 8.29, "with_it": 6.78}, "wavenumbers_cm-1": "239i 52 97 111 143 219 247 297 390 465 582 915 998 1023 1129 1186 1358 1411 1419 1935 2921 2974 2989 2998", "to_the_nearest_spectators_Å": ["H6–F(l) 1.87", "H6–F(l) 2.26", "H4–F(l) 2.37"], "structure_Å": "C1 0.00 0.00 3.09; H2 -0.26 0.04 4.16; H3 1.10 0.01 3.02; H4 -0.37 -0.95 2.69; C5 -0.57 1.21 2.38; H6 0.61 1.61 1.49; H7 -0.34 2.18 2.87; I8 -2.78 1.16 2.57; Ir(s) -0.32 1.36 0.19; Ir(s) -3.02 1.38 0.00; F(l) 2.42 1.43 1.93; F(l) 1.05 3.79 1.90; F(l) -0.32 -3.19 1.91"}}, "doubts": ["The barrier to getting through the layer from the gas has no estimate here, and may be what limits this step."], "run_times": ["a search for a fragment's layers with the learned potential PET-MAD (118 atoms): 2,085 s on 16 vCPUs (AMD EPYC).", "anneals by molecular dynamics, and relaxations with a learned potential, and not DFT (108 atoms): 127 s on one shared H100.", "relaxations with a learned potential, and not DFT (108 atoms): 1 s on one shared H100.", "rev-vdW-DF2 relaxation of a slab in our DFT code, 5 runs (108 atoms): 71 to 190 s each on 16 vCPUs (AMD EPYC, Intel Xeon).", "rev-vdW-DF2 single point on a slab in our DFT code, with a search for lower electronic states, 4 runs (108 to 116 atoms): 86 to 1,017 s each on 16 vCPUs (AMD EPYC, Intel Xeon).", "a search for a fragment's poses with the learned potential PET-MAD (104 atoms): 431 s on 16 vCPUs (AMD EPYC).", "a search for a step's saddles with the learned potential PET-MAD, 2 runs (104 to 116 atoms): 2,340 to 2,461 s each on 16 vCPUs (AMD EPYC).", "a search for a fragment's poses among spectators with the learned potential PET-MAD (116 atoms): 529 s on 16 vCPUs (AMD EPYC).", "rev-vdW-DF2 search for a saddle and its ends in our DFT code, with the learned potential PET-MAD choosing the steps (116 atoms): 3,426 s on 16 vCPUs (Intel Xeon).", "r²SCAN+rVV10 single point on a slab in our DFT code, with a search for lower electronic states, 2 runs (108 to 116 atoms): 325 to 534 s each on 16 vCPUs (AMD EPYC, Intel Xeon).", "optB88-vdW single point on a slab in our DFT code, with a search for lower electronic states, 2 runs (108 to 116 atoms): 103 to 200 s each on 16 vCPUs (AMD EPYC, Intel Xeon).", "RPBE single point on a slab in our DFT code, with a search for lower electronic states, 2 runs (108 to 116 atoms): 83 to 140 s each on 16 vCPUs (AMD EPYC, Intel Xeon).", "rev-vdW-DF2 force constants of an adsorbate by finite differences in our DFT code, 2 runs (116 atoms): 935 to 1,386 s each on 16 vCPUs (Intel Xeon)."]}